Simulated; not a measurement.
{"formula": "Ag4CuF7", "space_group": "C2/m", "property": "magnetic moments under pressure", "method": {"name": "r²SCAN, from cells of slightly less and more volume with the shape and atoms relaxed, at 0 K", "program": "dft", "known_error": "In our tests of r²SCAN on three strongly magnetic metals, the net moment's fall with pressure was within 12% of the measured one in two of them, but three times too small in YFe₂, and in 29 crystals whose d ln m/d ln V was 1 or more, another meta-GGA found no magnetic order in half, and typically differed by a factor of two in the rest."}, "notes": ["The remaining notes are on the crystal's structure and ground state.", "Without a U, r²SCAN can turn an insulating oxide or halide with moments into a metal.", "r²SCAN can give a metal moments that are too large, or that the real one lacks, and can choose the wrong order."], "caution": "Some of these results are doubtful; see the notes after them.", "values": {"log_moment_slope_with_log_volume": 0.02, "hydrostatic_bulk_modulus_GPa": 50.4}, "structure": {"cell": {"a": 15.741, "b": 3.869, "c": 5.378, "beta": 101.81}, "sites": [["Ag", "4i", 0.3108, 0, 0.8368], ["Ag", "4i", 0.4085, 0, 0.4137], ["Cu", "2a", 0, 0, 0], ["F", "2b", 0, 0.5, 0], ["F", "4i", 0.1078, 0, 0.8853], ["F", "4i", 0.0659, 0, 0.3392], ["F", "4i", 0.2588, 0, 0.2766]], "relaxed_in": "r²SCAN", "starting_structure": "a calculated one from the Alexandria database"}, "ground_state": {"method": "r²SCAN", "program": "dft", "energy_above_hull_meV_per_atom": 37, "magnetic_order": "ferromagnetic", "kind_of_order_is_decided_in_this_method": false}, "notes_on_the_results": {"notes": ["With 2% less and more volume (steps of 0.02 in ln V), and the shape and atoms relaxed, in the same magnetic order, the pressure changes by +1.06 and −0.96 GPa, which is a bulk modulus of 50.4 GPa. Each 1% of volume changes a by 0.80%, b by −0.01% and c by 0.37%, and the angles too.", "The integral of the spin density's size, which is 0.18 μB per atom, changes by −0.05% when squeezed and by +0.03% when stretched, so d ln m/d ln V is 0.02. The net moment doesn't change.", "In this method a strain lowers the structure's energy, so it is mechanically unstable, and these results are for it with its symmetry kept.", "The remaining notes are on the crystal's structure and ground state.", "The crystal's relaxation moved far from the starting structure.", "The magnetic order is undecided, since the lowest states are too close to rank with confidence."]}, "run_times": {"this_property": ["r²SCAN relaxation in a fixed cell, 9 runs (12 atoms, 675 k-points, spin-polarised): from 49 s (4 steps) to 2.1 min (5 steps) on 16 vCPUs, summing to 12 min."]}}